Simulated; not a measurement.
{"formula": "K6HgO2", "space_group": "P-31m", "property": "orbital make-up of the electronic states", "method": {"name": "r²SCAN+rVV10, with Löwdin's projections of the states", "program": "our DFT code", "known_error": "In our tests on 61 crystals, our DFT code and VASP agreed within 0.05 eV on a centre and 1 point on a share nine times in ten, but another choice of orbitals often changes a share by 10 to 60% of itself, and typically moves a centre by 0.1 eV, or by 0.3 for an early metal's d and 0.7 for a metal's p."}, "notes": ["Our DFT code projects the states on free atoms' orbitals, made orthogonal by Löwdin's method, and our own script averages over energy, so counts and shares are approximate.", "A shell's centre is the mean energy of the middle 80% of its filled states, over all its element's atoms, and its marks are the means around their 10% and 90% points. Its count includes its share of the bonds, so a formally empty shell has one too.", "What a shell has below the lowest energy that is counted, as in the 2s bands of N, O and F, is left out, so its count can be short.", "Energies are from the Fermi level, and states are counted down to −12 eV, or −17 for K 3p and Hg 5d. A shell may have gaps between its marks, so its centre is a mean and needn't be a level. Weight in a distant band can pull a mark far out, and the centre too.", "Densities of states are of both spins, and are converged to about 5%, except beside narrow peaks and in dips. Those at the Fermi level are averaged over about 0.1 eV, so beside a steep edge they take in its tail.", "The empty d shell of K isn't projected on, though those of Ca, Sr and Ba are. So the other atoms' figures take in part of that weight, and can read up to about a fifth higher than they would beside one of those three.", "These states are calculated without spin–orbit coupling, which would split Hg 5d."], "caution": "Some of these results are doubtful; see the notes after them.", "structure": {"cell": {"a": 7.016, "c": 7.495}, "sites": [["K", "6k", 0.4015, 0, 0.3037], ["Hg", "1a", 0, 0, 0], ["O", "2d", "1/3", "2/3", 0.5]], "relaxed_in": "r²SCAN+rVV10", "starting_structure": "a calculated one from the Alexandria database"}, "values": {"filled_shells": {"K 3p": {"electrons_per_atom": 5.9, "centre_eV": -14.72, "lower_mark_eV": -15.0, "upper_mark_eV": -14.4}, "Hg 5d": {"electrons_per_atom": 10.0, "centre_eV": -7.78, "lower_mark_eV": -7.8, "upper_mark_eV": -7.7}, "O 2p": {"electrons_per_atom": 5.4, "centre_eV": -1.51, "lower_mark_eV": -1.7, "upper_mark_eV": -1.3}}, "states_at_the_fermi_level_per_eV_per_atom": 0.36, "mean_states_per_eV_per_atom_in_ranges_from_the_fermi_level": {"−1.5 to 0 eV": 0.57, "−0.3 to 0 eV": 0.58, "0 to 0.3 eV": 0.49, "0 to 1.5 eV": 0.32}, "shares_at_the_fermi_level_percent": {"O 2p": 8, "the rest": 92}, "states_at_the_fermi_level_per_eV_per_atom_of_its_element": {"Hg 5d": 0.001, "O 2p": 0.13}}, "ground_state": {"method": "r²SCAN+rVV10", "program": "our DFT code", "energy_above_hull_meV_per_atom": 74, "magnetic_order": "none"}, "notes_on_the_results": {"notes": ["Within 1.5 eV of the Fermi level the density of states, per eV and atom and averaged over about 0.1 eV, is highest (2.98) at the lower end of that range. Unaveraged, it is under 0.002, as in a gap or a very light band, from about −1.19 to −0.54 eV.", "The rest of the states lies in shells that aren't named, such as most elements' outer s, or in no orbital, as between the atoms. At the Fermi level it is so large that the named shells are a poor description. Most metals' empty p shells aren't projected on, so their neighbours' counts and shares take in part of that weight."]}, "run_times": {"this_property": ["Our DFT code, r²SCAN+rVV10 single point with density of states (9 atoms, 180 k-points, 1,089-point k-mesh for the density of states): 30 s on 16 vCPUs (Intel Xeon)."]}}